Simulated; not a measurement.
{"formula": "RbIn3Br4", "space_group": "Cmmm", "property": "orbital make-up of the electronic states", "method": {"name": "r²SCAN+rVV10, with Löwdin's projections of the states", "program": "our DFT code", "known_error": "In our tests on 61 crystals, our DFT code and VASP agreed within 0.05 eV on a centre and 1 point on a share nine times in ten, but another choice of orbitals often changes a share by 10 to 60% of itself, and typically moves a centre by 0.1 eV, or by 0.3 for an early metal's d and 0.7 for a metal's p."}, "notes": ["Our DFT code projects the states on free atoms' orbitals, made orthogonal by Löwdin's method, and our own script averages over energy, so counts and shares are approximate.", "A shell's centre is the mean energy of the middle 80% of its filled states, over all its element's atoms, and its marks are the means around their 10% and 90% points. Its count includes its share of the bonds, so a formally empty shell has one too.", "Energies are from the valence-band top, and states are counted down to −17 eV. A shell may have gaps between its marks, so its centre is a mean and needn't be a level. Weight in a distant band can pull a mark far out, and the centre too.", "The shares of the highest filled and the lowest empty state are means over any states that are degenerate with them. Those within 0.3 eV can differ, since a flatter band nearby can outweigh that state.", "The rest of the states lies in shells that aren't named, such as most elements' outer s, or in no orbital, as between the atoms. Most metals' empty p shells aren't projected on, so their neighbours' counts and shares take in part of that weight.", "These states are calculated without spin–orbit coupling, which would split Br 4p, In 5p and Rb 4p.", "The remaining notes are on the crystal's structure and ground state.", "The gap of a halide in r²SCAN+rVV10 is typically 25 to 35% too narrow, by our tests."], "structure": {"cell": {"a": 9.369, "b": 13.258, "c": 4.695}, "sites": [["Rb", "2a", 0, 0, 0], ["In", "2b", 0.5, 0, 0], ["In", "4f", 0.25, 0.25, 0.5], ["Br", "4h", 0.2552, 0, 0.5], ["Br", "4i", 0, 0.2522, 0]], "relaxed_in": "r²SCAN+rVV10", "starting_structure": "a calculated one from the Alexandria database"}, "values": {"filled_shells": {"Rb 4p": {"electrons_per_atom": 6.0, "centre_eV": -10.89, "lower_mark_eV": -10.9, "upper_mark_eV": -10.9}, "In 5s": {"electrons_per_atom": 1.9, "centre_eV": -3.08, "lower_mark_eV": -5.0, "upper_mark_eV": -0.8}, "In 5p": {"electrons_per_atom": 0.8, "centre_eV": null, "lower_mark_eV": null, "upper_mark_eV": -2.2}, "Br 4p": {"electrons_per_atom": 5.4, "centre_eV": -2.99, "lower_mark_eV": -4.4, "upper_mark_eV": -1.6}}, "shares_within_0.3_eV_of_the_valence_band_top_percent": {"In 5s": 48, "Br 4p": 47, "In 5p": 4, "the rest": 1}, "shares_within_0.3_eV_of_the_conduction_band_bottom_percent": {"In 5p": 83, "Br 4p": 3, "In 5s": 1, "the rest": 13}, "shares_of_the_highest_filled_state_percent": {"Br 4p": 50, "In 5s": 50, "the rest": 1}, "shares_of_the_lowest_empty_state_percent": {"In 5p": 86, "Br 4p": 1, "the rest": 13}}, "ground_state": {"method": "r²SCAN+rVV10", "program": "our DFT code", "energy_above_hull_meV_per_atom": 72, "magnetic_order": "none"}, "notes_on_the_results": {"notes": ["Part of In 5p lies far down, among the s bands, which pull its lower mark down to −15.2 eV, and can pull its centre too, which comes out at −4.74 eV, so neither is given as a value.", "The highest energy at which Rb 4p holds most of the states is −10.81 eV, and the next band begins 5.35 eV above that."]}, "run_times": {"this_property": ["Our DFT code, r²SCAN+rVV10 single point with density of states (8 atoms, 96 k-points, 768-point k-mesh for the density of states): 27 s on 16 vCPUs (Intel Xeon)."]}}